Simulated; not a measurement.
{"formula": "CaScHfPt2", "space_group": "I-4m2", "property": "relaxed structure and formation energy", "method": {"name": "r²SCAN", "program": "dft", "known_error": "On alloys and other crystals with few anions or none in our tests, it missed measured formation enthalpies by 0.05 eV per atom and volumes by 1.5% on average. Its competing phases and elements may have used any of our builds. Put on one zero, their energies agreed within 0.13 meV per atom in nine of ten, but about one magnetic run in fifty ended in another state."}, "notes": ["A learned potential took the relaxation's first steps, and DFT finished it. No distortion of lower symmetry was looked for, except any that an order of spins or orbitals brings, so the crystal may be unstable against one.", "The values with spin–orbit coupling rest on a further run, with no atom moved. All the others leave it out.", "The hull is built from a list of measured and predicted phases of these elements, in the same method. Most of those were relaxed by a learned potential and then loosely by DFT, which in a few left the potential's cell as it was.", "In our tests the cohesive energies of 22 transition metals missed by 0.4 eV per atom on average, and a compound carries its elements' errors in proportion.", "The states at the Fermi level are averaged over about 0.1 eV.", "Our list of phases has no other structure of this formula, so none was compared."], "values": {"formation_energy_eV_per_atom": -1.007, "energy_above_hull_meV_per_atom": 51, "cohesive_energy_eV_per_atom": 5.77, "band_gap_eV": 0.0, "states_at_fermi_level_per_eV_per_atom": 0.75, "unenhanced_sommerfeld_coefficient_mJ_per_K2_per_mol_of_atoms": 1.78, "density_g_per_cm3": 9.65, "volume_Å3_per_atom": 22.5, "magnetic_order": "none", "formation_energy_with_spin_orbit_eV_per_atom": -1.005, "band_gap_with_spin_orbit_eV": 0.0, "states_at_fermi_level_with_spin_orbit_per_eV_per_atom": 0.75, "dimensions_of_bonding": 3, "is_polar": false, "nearest_neighbours_Å": {"Pt–Pt": 2.62, "Hf–Pt": 2.68, "Sc–Pt": 2.68, "Ca–Pt": 3.45}, "neighbours": {"Ca": "8 Pt at 3.45 Å, 4 Sc at 3.56 Å and 4 Hf at 3.56 Å", "Sc": "4 Pt at 2.68 Å, 4 Hf at 3.20 Å and 4 Ca at 3.56 Å [distorted cuboctahedron]", "Hf": "4 Pt at 2.68 Å, 4 Sc at 3.20 Å and 4 Ca at 3.56 Å [distorted cuboctahedron]", "Pt": "1 Pt at 2.62 Å, 2 Sc at 2.68 Å, 2 Hf at 2.68 Å and 4 Ca at 3.45 Å"}, "lowest_mixture_of_other_formulas": [{"formula": "Ca7Pt3", "space_group": "Pnma", "share_of_atoms": 0.286, "formation_energy_eV_per_atom": -0.769, "structure_is_by_analogy": true}, {"formula": "ScHfPt", "space_group": "Pnma", "share_of_atoms": 0.257, "formation_energy_eV_per_atom": -1.0, "structure_is_by_analogy": true}, {"formula": "HfPt", "space_group": "Cmcm", "share_of_atoms": 0.229, "formation_energy_eV_per_atom": -1.221, "structure_is_from": "the Materials Project"}, {"formula": "ScPt", "space_group": "Cmcm", "share_of_atoms": 0.229, "formation_energy_eV_per_atom": -1.32, "structure_is_from": "OQMD"}], "energy_above_that_mixture_meV_per_atom": 51}, "structure": {"cell": {"a": 4.519, "c": 11.021}, "sites": [["Ca", "2a", 0, 0, 0], ["Sc", "2c", 0, 0.5, 0.25], ["Hf", "2d", 0, 0.5, 0.75], ["Pt", "4e", 0, 0, 0.3813]], "relaxed_in": "r²SCAN", "before_relaxation": {"source": "a calculated one from the Alexandria database", "space_group": "I-4m2", "cell": {"a": 4.526, "c": 11.136}, "sites": [["Ca", "2a", 0, 0, 0], ["Sc", "2c", 0, 0.5, 0.25], ["Hf", "2d", 0, 0.5, 0.75], ["Pt", "4e", 0, 0, 0.3806]]}}, "notes_on_the_results": {"notes": ["The formation energy is relative to fcc Ca, hcp Sc (ferromagnetic in r²SCAN, unlike the real metal; the moments lower that metal by about 40 meV per Sc atom), hcp Hf and fcc Pt.", "The ScPt in the mixture lies 15 meV per atom below a measured form, which is in space group Pm-3m (COD 1523662).", "No lower state came from starting with parallel or opposed spins."]}, "run_times": {"relaxation_and_ground_state": ["The learned potential PET-MAD, first guess at the structure, which DFT may not use (5 atoms): 10 s on 4 vCPUs (AMD EPYC).", "r²SCAN single point, 8 runs: from 9 s (5 atoms, 288 k-points, light settings) to 39 s (10 atoms, 144 k-points, spin-polarised, light settings) on 4 vCPUs (AMD EPYC), summing to 2.4 min.", "r²SCAN single point (10 atoms, 144 k-points, spin-polarised, light settings): 20 s on 16 vCPUs (AMD EPYC).", "r²SCAN relaxation (5 atoms, 400 k-points, 5 steps): 18 s on 4 vCPUs (AMD EPYC).", "r²SCAN single point with band energies (5 atoms, 400 k-points, bands at 184 k-points): 26 s on 4 vCPUs (AMD EPYC).", "r²SCAN single point with density of states (5 atoms, 243 k-points, 1,944-point k-mesh for the density of states): 23 s on 4 vCPUs (AMD EPYC).", "r²SCAN+SOC single point with density of states (5 atoms, 243 k-points, 1,944-point k-mesh for the density of states): 20 s on 16 vCPUs (AMD EPYC).", "Together these used 25 vCPU-minutes."]}}